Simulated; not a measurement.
{"formula": "HgGa2S4", "space_group": "I-4", "property": "relaxed structure and ground state", "method": {"name": "r²SCAN", "program": "dft", "spin_orbit_shift_from": {"band gap": "r²SCAN+SOC", "formation energy": "r²SCAN+SOC"}, "in_general": "The crystal is relaxed with density functional theory in a plane-wave PAW code, using r²SCAN, a meta-GGA functional, with spin. DFT starts from a learned potential's guess (PET-MAD or PET-OMat) where that lies near the starting structure, and from the starting structure too where the guess goes far. A few collinear magnetic orders are tried wherever a moment survives, and the relaxation keeps the starting symmetry unless such an order lowers it. All this is at 0 K, for perfectly ordered crystals, without zero-point energy, spin–orbit coupling, a Hubbard U or long-range dispersion forces."}, "structure": {"cell": {"a": 5.588, "c": 10.26}, "sites": [["Hg", "2a", 0, 0, 0], ["Ga", "2b", 0, 0, 0.5], ["Ga", "2c", 0, 0.5, 0.25], ["S", "8g", 0.2306, 0.2269, 0.6365]], "relaxed_in": "r²SCAN", "starting_structure": "a measured one from the Crystallography Open Database", "before_relaxation": {"space_group": "I-4", "cell": {"a": 5.511, "c": 10.239}, "sites": [["Hg", "2a", 0, 0, 0], ["Ga", "2b", 0, 0, 0.5], ["Ga", "2c", 0, 0.5, 0.25], ["S", "8g", 0.2282, 0.2325, 0.6374]]}}, "values": {"volume_Å3_per_atom": 22.89, "density_g_per_cm3": 4.85, "formation_energy_eV_per_atom": -0.677, "cohesive_energy_eV_per_atom": 3.24, "band_gap_eV": 2.05, "least_direct_gap_eV": 2.05, "formation_energy_with_spin_orbit_eV_per_atom": -0.681, "band_gap_with_spin_orbit_eV": 2.04, "magnetic_order": "none"}, "measured": ["Measured at an unlisted temperature: a = 5.511 Å and c = 10.239 Å (Schwer and Krämer, Zeitschrift für Kristallographie 190, 103, 1990; COD 8104319). The relaxed volume is 3.0% larger. In the measured cell, the relaxed fractional coordinates put every atom within 0.04 Å of its measured place."], "notes_on_the_results": {"notes": ["Relaxed HgGa₂S₄: space group I-4, 7 atoms in the primitive cell, 22.89 Å³ per atom, 4.85 g/cm³", "Neighbours: Hg has 4 S at 2.56 Å [HgS₄ tetrahedron, angles 107 to 114°]. Ga1 has 4 S at 2.29 Å [GaS₄ tetrahedron, angles 104 to 112°]. Ga2 has 4 S at 2.29 Å [GaS₄ tetrahedron, angles 105 to 119°]. S has 2 Ga at 2.29 Å (112° apart) and 1 Hg at 2.56 Å. The shortest Hg–Ga distance is 3.79 Å and Ga–Ga 3.79 Å.", "Formation energy: −0.677 eV per atom, from solid Hg (space group R-3m), α-Ga (space group Cmce) and orthorhombic S₈ (space group Fddd).", "Magnetism: no moments survive from a start with parallel spins.", "Band gap (r²SCAN): 2.05 eV, direct, at Γ.", "Band gap in r²SCAN, with spin–orbit coupling: 2.04 eV, against 2.05 eV without it. With it the gap is direct, or nearly so.", "In r²SCAN the coupling lowers the formation energy by 0.004 eV per atom, to −0.681."]}, "run_times": {"this_calculation": ["r²SCAN single point, 3 runs (7 atoms): from 6 s (36 k-points) to 10 s (245 k-points) on 4 vCPUs (AMD EPYC), summing to 23 s.", "r²SCAN relaxation (7 atoms, 4×4×4 k-mesh, 4 steps): 11 s on 4 vCPUs (AMD EPYC).", "r²SCAN single point with band energies, 2 runs (7 atoms, 4×4×4 k-mesh): 6 s (bands at 18 k-points) and 10 s (bands at 80 k-points) on 4 vCPUs (AMD EPYC).", "r²SCAN+SOC single point with band energies (7 atoms, 36 k-points, bands at 9 k-points): 12 s on 4 vCPUs (AMD EPYC).", "Together these used 4.1 vCPU-minutes."]}}